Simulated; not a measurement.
{"formula": "MgHfIrIn", "space_group": "P4mm", "property": "magnetic moments under pressure", "method": {"name": "r²SCAN, from cells of slightly less and more volume with the shape and atoms relaxed, at 0 K", "program": "dft", "known_error": "In our tests of r²SCAN on three strongly magnetic metals, the net moment's fall with pressure was within 12% of the measured one in two of them, but three times too small in YFe₂, and in 29 crystals whose d ln m/d ln V was 1 or more, another meta-GGA found no magnetic order in half, and typically differed by a factor of two in the rest."}, "notes": ["The values leave out spin–orbit coupling."], "caution": "The crystal's structure or ground state is in some doubt; see the notes after the results.", "values": {"log_moment_slope_with_log_volume": 14.9, "hydrostatic_bulk_modulus_GPa": 84.2}, "structure": {"cell": {"a": 3.152, "c": 7.587}, "sites": [["Mg", "1a", 0, 0, 0], ["Hf", "1a", 0, 0, 0.4258], ["Ir", "1b", 0.5, 0.5, 0.2154], ["In", "1b", 0.5, 0.5, 0.7167]], "relaxed_in": "r²SCAN", "starting_structure": "a calculated one from the Alexandria database"}, "ground_state": {"method": "r²SCAN", "program": "dft", "energy_above_hull_meV_per_atom": 59, "magnetic_order": "ferromagnetic", "kind_of_order_is_decided_in_this_method": false}, "notes_on_the_results": {"notes": ["With 2% less and more volume (steps of 0.02 in ln V), and the shape and atoms relaxed, in the same magnetic order, the pressure changes by +1.79 and −1.58 GPa, which is a bulk modulus of 84.2 GPa. Each 1% of volume changes a by 0.17% and c by 0.66%.", "The integral of the spin density's size, which is 0.05 μB per atom, changes by −35.89% when squeezed and by +23.89% when stretched, so d ln m/d ln V is 14.95. The net moment changes by −0.054 and +0.038 μB per formula unit.", "The remaining notes are on the crystal's structure and ground state.", "The magnetic order is undecided, since the lowest states are too close to rank with confidence. DFT often gives a metal weak moments that the real one lacks, so this one's may not be real."]}, "run_times": {"this_property": ["r²SCAN relaxation in a fixed cell, 7 runs (4 atoms, 2,700 k-points, spin-polarised): from 23 s (1 step) to 64 s (3 steps) on 16 vCPUs, summing to 5.1 min."]}}